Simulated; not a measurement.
{"formula": "Rb2PdTe2", "space_group": "Immm", "property": "orbital make-up of the electronic states", "method": {"name": "r²SCAN+rVV10, with Löwdin's projections of the states", "program": "our DFT code", "known_error": "In our tests on 61 crystals, our DFT code and VASP agreed within 0.05 eV on a centre and 1 point on a share nine times in ten, but another choice of orbitals often changes a share by 10 to 60% of itself, and typically moves a centre by 0.1 eV, or by 0.3 for an early metal's d and 0.7 for a metal's p."}, "notes": ["Our DFT code projects the states on free atoms' orbitals, made orthogonal by Löwdin's method, and our own script averages over energy, so counts and shares are approximate.", "A shell's centre is the mean energy of the middle 80% of its filled states, over all its element's atoms, and its marks are the means around their 10% and 90% points. Its count includes its share of the bonds, so a formally empty shell has one too.", "Energies are from the valence-band top, and states are counted down to −12 eV, or −17 for Rb 4p, Te 5s and Te 5p. A shell may have gaps between its marks, so its centre is a mean and needn't be a level. Weight in a distant band can pull a mark far out, and the centre too.", "The shares of the highest filled and the lowest empty state are means over any states that are degenerate with them. Those within 0.3 eV can differ, since a flatter band nearby can outweigh that state.", "The rest of the states lies in shells that aren't named, such as most elements' outer s, or in no orbital, as between the atoms. Most metals' empty p shells aren't projected on, so their neighbours' counts and shares take in part of that weight.", "These states are calculated without spin–orbit coupling, which would split Rb 4p and Te 5p.", "The remaining notes are on the crystal's structure and ground state.", "Without spin–orbit coupling, a narrow gap in r²SCAN+rVV10 of a compound of Sb, Te, Hg or Tl can be too wide as well as too narrow.", "With spin–orbit coupling a gap in r²SCAN+rVV10 is usually too narrow, so it needn't be nearer the real one than the gap without."], "structure": {"cell": {"a": 4.028, "b": 8.082, "c": 10.614}, "sites": [["Rb", "4i", 0, 0, 0.3013], ["Pd", "2b", 0, 0.5, 0.5], ["Te", "4g", 0, 0.2155, 0]], "relaxed_in": "r²SCAN+rVV10", "starting_structure": "a calculated one from the Materials Project"}, "values": {"filled_shells": {"Rb 4p": {"electrons_per_atom": 6.0, "centre_eV": -11.53, "lower_mark_eV": -11.8, "upper_mark_eV": -11.2}, "Pd 4d": {"electrons_per_atom": 9.3, "centre_eV": -2.34, "lower_mark_eV": -3.9, "upper_mark_eV": -0.9}, "Te 5s": {"electrons_per_atom": 1.8, "centre_eV": -10.5, "lower_mark_eV": -11.7, "upper_mark_eV": -8.7}, "Te 5p": {"electrons_per_atom": 4.8, "centre_eV": -1.94, "lower_mark_eV": -4.0, "upper_mark_eV": -0.5}}, "shares_within_0.3_eV_of_the_valence_band_top_percent": {"Te 5p": 78, "Pd 4d": 18, "the rest": 4}, "shares_within_0.3_eV_of_the_conduction_band_bottom_percent": {"Te 5p": 51, "Pd 4d": 29, "Te 5s": 8, "the rest": 12}, "shares_of_the_highest_filled_state_percent": {"Te 5p": 97, "the rest": 3}, "shares_of_the_lowest_empty_state_percent": {"Te 5p": 45, "Pd 4d": 31, "Te 5s": 9, "the rest": 15}}, "ground_state": {"method": "r²SCAN+rVV10", "program": "our DFT code", "energy_above_hull_meV_per_atom": 0, "magnetic_order": "none"}, "notes_on_the_results": {"notes": ["The highest energy at which Rb 4p holds most of the states is −11.32 eV, with no empty range between that and the next filled states."]}, "run_times": {"this_property": ["Our DFT code, r²SCAN+rVV10 single point with density of states (5 atoms, 8×8×8 k-mesh, 15×15×15 k-mesh for the density of states): 20 s on 16 vCPUs (AMD EPYC)."]}}